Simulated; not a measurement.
{"formula": "AgMnO2", "space_group": "Cmcm", "property": "refractive index and optical absorption", "method": {"name": "r²SCAN+U by independent particles, moved to HSE06's gap, without excitons, local fields, phonons or spin–orbit coupling", "program": "dft", "known_error": "We have no test on magnets, and in our tests on 54 other crystals with direct gaps over 1.2 eV, it missed the refractive index measured below the gap by 3% on average."}, "notes": ["The onsets share the error of HSE06's gap. In our tests on 44 magnetic insulators of 3d metals, HSE06 missed the measured gap, mostly an edge of absorption, by 0.7 eV on average, and was usually too wide.", "The remaining notes are on the crystal's structure and ground state.", "In our tests on oxides, the gap in r²SCAN with a U missed measured ones by 0.5 eV on average, and was about as often too wide as too narrow.", "r²SCAN+U can choose the wrong magnetic order, or give one to a crystal that really has none.", "With a U, an order of the d orbitals can distort a crystal far more than it really does."], "caution": "Some of these results are doubtful; see the notes after them.", "values": {"refractive_index_at_long_wavelengths": 2.4, "electronic_permittivity": 5.76, "refractive_index_at_589_nm": 2.55, "refractive_index_at_589_nm_by_polarisation": {"along a": 2.75, "along b": 2.42, "along c": 2.46}, "birefringence_at_long_wavelengths": 0.271, "birefringence_at_589_nm": 0.339, "abbe_number": null, "onset_of_direct_absorption_at_1_per_μm_eV": 2.69, "onset_above_band_gap_eV": 0.52, "onset_of_direct_absorption_at_10_per_μm_eV": 3.66, "direct_absorption_at_589_nm_per_μm": 0, "efficiency_of_an_ideal_solar_cell_0.5_μm_thick_by_direct_absorption_percent": 7.6}, "structure": {"cell": {"a": 2.901, "b": 5.603, "c": 12.427}, "sites": [["Ag", "4c", 0, 0.3718, 0.25], ["Mn", "4a", 0, 0, 0], ["O", "8f", 0, 0.3632, 0.0823]], "relaxed_in": "r²SCAN+U (U = 1.7 eV on Mn)", "starting_structure": "a calculated one from the Materials Project"}, "ground_state": {"method": "r²SCAN+U", "program": "dft", "energy_above_hull_meV_per_atom": 0, "magnetic_order": "antiferromagnetic"}, "notes_on_the_results": {"notes": ["Every transition is moved up by 1.27 eV, which makes the least direct gap 2.41 eV, as in HSE06. The band gap in HSE06 is 2.17 eV, and without phonons nothing is absorbed between the two.", "The transition across r²SCAN+U's least direct gap is forbidden or nearly so: its Kane energy 2|p|²/m is under 0.01 eV. The first transition at that point whose mean Kane energy is 1 eV or more lies 2.26 eV higher.", "Some polarisation reaches 1 per μm at 2.66 eV, and at 2.94 eV all of them do, a spread of 0.28 eV. By axis, it is first reached at 2.66 eV along a, 2.76 eV along b and 2.94 eV along c.", "Up to 9 eV, the mean ε₂, smoothed by 0.1 eV, has a peak of 9.7 at 5.4 eV.", "The mean index rises by 0.1482 from 656 to 486 nm, for an Abbe number of 10.4, which doesn't count, since the crystal absorbs at or near those wavelengths.", "Sunlight (AM1.5G) offers 11.1 mA/cm² above the band gap of 2.17 eV, of which a film 500 nm thick on a mirror, with no reflection at its front, absorbs 4.5 by direct transitions. With only the radiative loss of a perfect absorber with that gap, a film's efficiency would be 7.6%. That is as uncertain as the absorption near the edge.", "The shift exceeds the gap that it corrects, so the strength of the absorption near the edge is uncertain. Where that absorption is strong, the index is uncertain too, even at long wavelengths. In a magnet one shift for all transitions is crude, and those within an ion's own shell, which colour many such crystals, are missing.", "The remaining notes are on the crystal's structure and ground state.", "The crystal's relaxation began in space group P6_3/mmc with 8 atoms in the primitive cell, and didn't keep that symmetry.", "Against the structure on which the magnetic orders were first compared, the lowest one's relaxation strains the crystal by up to 5.6% and shifts atoms by up to 0.20 Å."]}, "run_times": {"this_property": ["HSE06 single point with band energies (32 atoms, 18 k-points, bands at 8 k-points, spin-polarised): 74 s on 16 vCPUs (AMD EPYC).", "r²SCAN+U single point with independent-particle optics (32 atoms, 256 k-points, 314 bands, k·p interpolation between the k-points, spin-polarised): 6.0 min on 16 vCPUs (AMD EPYC).", "r²SCAN+U single point with independent-particle optics (32 atoms, 256 k-points, 1 k-point for the optics, 81 empty bands, spin-polarised): 2.5 min on 16 vCPUs (AMD EPYC).", "Together these used 2.6 vCPU-hours."]}}